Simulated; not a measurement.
{"formula": "Sc5MnPt6", "space_group": "Immm", "property": "orbital make-up of the electronic states", "method": {"name": "r²SCAN, with Löwdin's projections of the states", "program": "our DFT code", "known_error": "In our tests on 61 crystals, our DFT code and VASP agreed within 0.05 eV on a centre and 1 point on a share nine times in ten, but another choice of orbitals often changes a share by 10 to 60% of itself, and typically moves a centre by 0.1 eV, or by 0.3 for an early metal's d and 0.7 for a metal's p."}, "notes": ["Our DFT code projects the states on free atoms' orbitals, made orthogonal by Löwdin's method, and our own script averages over energy, so counts and shares are approximate.", "A shell's centre is the mean energy of the middle 80% of its filled states, over all its element's atoms, and its marks are the means around their 10% and 90% points. Its count includes its share of the bonds, so a formally empty shell has one too.", "Energies are from the Fermi level, and states are counted down to −12 eV, or −17 for Sc 3d. A shell may have gaps between its marks, so its centre is a mean and needn't be a level. Weight in a distant band can pull a mark far out, and the centre too.", "Densities of states are of both spins, and are converged to about 5%, except beside narrow peaks and in dips. Those at the Fermi level are averaged over about 0.1 eV, so beside a steep edge they take in its tail.", "The rest of the states lies in shells that aren't named, such as most elements' outer s, or in no orbital, as between the atoms. Most metals' empty p shells aren't projected on, so their neighbours' counts and shares take in part of that weight.", "The d shell of Sc is wide enough to take in part of the neighbours' states, so its weight in the filled states and at the Fermi level can be too high.", "These states are calculated without spin–orbit coupling, which would split Pt 5d.", "The remaining notes are on the crystal's structure and ground state.", "r²SCAN can give a metal moments that are too large, or that the real one lacks, and can choose the wrong order."], "structure": {"cell": {"a": 4.602, "b": 6.539, "c": 13.788}, "sites": [["Sc", "2a", 0, 0, 0], ["Sc", "4i", 0, 0, 0.3395], ["Sc", "4j", 0.5, 0, 0.1679], ["Mn", "2d", 0.5, 0, 0.5], ["Pt", "4h", 0, 0.2571, 0.5], ["Pt", "8l", 0, 0.2486, 0.1684]], "relaxed_in": "r²SCAN", "starting_structure": "a calculated one from the Alexandria database"}, "values": {"filled_shells": {"Sc 3d": {"electrons_per_atom": 1.8, "centre_eV": -3.15, "lower_mark_eV": -5.4, "upper_mark_eV": -0.4}, "Mn 3d": {"electrons_per_atom": 5.4, "centre_eV": -3.59, "lower_mark_eV": -5.1, "upper_mark_eV": -1.9}, "Pt 5d": {"electrons_per_atom": 9.0, "centre_eV": -3.77, "lower_mark_eV": -5.1, "upper_mark_eV": -2.2}}, "states_at_the_fermi_level_per_eV_per_atom": 0.49, "mean_states_per_eV_per_atom_in_ranges_from_the_fermi_level": {"−1.5 to 0 eV": 0.41, "−0.3 to 0 eV": 0.5, "0 to 0.3 eV": 0.5, "0 to 1.5 eV": 0.86}, "shares_at_the_fermi_level_percent": {"Sc 3d": 40, "Pt 5d": 23, "Mn 3d": 3, "the rest": 34}, "states_at_the_fermi_level_per_eV_per_atom_of_its_element": {"Sc 3d": 0.48, "Mn 3d": 0.18, "Pt 5d": 0.22}}, "ground_state": {"method": "r²SCAN", "program": "our DFT code", "energy_above_hull_meV_per_atom": 28, "magnetic_order": "antiferromagnetic"}, "notes_on_the_results": {"notes": ["Within 1.5 eV of the Fermi level the density of states, per eV and atom and averaged over about 0.1 eV, is highest (1.58) at the upper end of that range. Within 1.5 eV of the Fermi level it is lowest (0.33) at −0.95 eV."]}, "run_times": {"this_property": ["Our DFT code, r²SCAN single point with density of states (24 atoms, 144 k-points, 968-point k-mesh for the density of states, spin-polarised): 6.5 min on 16 vCPUs (Intel Xeon)."]}}